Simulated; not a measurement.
{"formula": "BaSr2MnS4", "space_group": "Cmcm", "property": "effective masses", "method": {"name": "r²SCAN+rVV10 without spin–orbit coupling or phonons, as the bare bands' conductivity masses, averaged over each edge's carriers at 300 K", "program": "The DFT code and BoltzTraP2 26.3.1", "known_error": "We have no test on magnets, whose masses depend strongly on the functional."}, "notes": ["A carrier's mass is the harmonic mean over directions.", "The distance to the next band is the least at one k-point, among the states within 0.1 eV of the edge.", "The masses are averaged over magnetic domains.", "The moments are held in their order, which a real crystal may have lost at 300 K. Another order, even of nearly the same energy, can halve or double a heavy mass.", "The remaining notes are on the crystal's structure and ground state.", "Without a U, the gap in r²SCAN+rVV10 of a compound with moments on an open d shell can be several times too narrow.", "r²SCAN+rVV10 can choose the wrong magnetic order, or give one to a crystal that really has none."], "structure": {"cell": {"a": 4.191, "b": 14.064, "c": 14.505}, "sites": [["Ba", "4c", 0, 0.1114, 0.25], ["Sr", "8f", 0, 0.3685, 0.0507], ["Mn", "4c", 0, 0.8414, 0.25], ["S", "4a", 0, 0, 0], ["S", "4c", 0, 0.4329, 0.25], ["S", "8f", 0, 0.2675, 0.6258]], "relaxed_in": "r²SCAN+rVV10", "starting_structure": "a calculated one from the Alexandria database"}, "values": {"electron_mass_mₑ": 0.72, "electron_masses_by_direction_mₑ": {"along a": 0.49, "along b": 0.78, "along c": 1.2}, "electron_density_of_states_mass_mₑ": 0.74, "effective_density_of_conduction_states_at_300_K_per_cm3": 1.6e+19, "distance_to_the_next_conduction_band_of_its_spin_eV": 0.1, "hole_mass_mₑ": 2.0, "hole_masses_by_direction_mₑ": {"along c": 0.74, "along a": 9.7, "along b": 21}, "hole_density_of_states_mass_mₑ": 3.6, "effective_density_of_valence_states_at_300_K_per_cm3": 1.7e+20, "distance_to_the_next_valence_band_of_its_spin_eV": 0.11}, "ground_state": {"method": "r²SCAN+rVV10", "program": "dft", "energy_above_hull_meV_per_atom": 41, "magnetic_order": "antiferromagnetic"}, "notes_on_the_results": {"notes": ["The magnetic cell is twice as large as the crystal's primitive cell. That folds the bands, so the next band can be the same one, brought from another wavevector."]}, "run_times": {"this_property": ["r²SCAN+rVV10 single point with band energies, 7 runs (32 atoms, 48 k-points, spin-polarised): from 30 s (bands at 1 k-point) to 3.5 min (bands at 320 k-points) on 16 vCPUs (AMD EPYC), summing to 15 min.", "BoltzTraP2, band interpolation and Boltzmann transport (32 atoms, 20 bands, 510 irreducible k-points): 14 s on 4 vCPUs (AMD EPYC).", "Together these used 4.1 vCPU-hours."]}}